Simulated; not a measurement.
{"formula": "VF2", "space_group": "P4_2/mnm", "property": "effective masses", "method": {"name": "r²SCAN+U without spin–orbit coupling or phonons, as the bare bands' conductivity masses, averaged over each edge's carriers at 300 K", "program": "The DFT code and BoltzTraP2 26.3.1"}, "notes": ["A carrier's mass is the harmonic mean over directions.", "The distance to the next band is the least at one k-point, among the states within 0.1 eV of the edge.", "The masses are averaged over magnetic domains.", "The moments are held in their order, which a real crystal may have lost at 300 K. Another order, even of nearly the same energy, can halve or double a heavy mass.", "These masses can depend strongly on the U, and with the same U two codes differed by a quarter in one of our tests. Real carriers in such a crystal may hop as small polarons, which are left out.", "The remaining notes are on the crystal's structure and ground state.", "In our tests on five chlorides and bromides, the gap in r²SCAN with a U was up to 1.5 eV too narrow. We have tested no fluoride, whose gap may be several eV too narrow.", "r²SCAN+U can choose the wrong magnetic order, or give one to a crystal that really has none."], "caution": "Some of these results are doubtful; see the notes after them.", "values": {"electron_mass_mₑ": 0.58, "electron_masses_by_direction_mₑ": {"in the ab plane": 0.6, "along c": 0.56}, "electron_density_of_states_mass_mₑ": 0.58, "effective_density_of_conduction_states_at_300_K_per_cm3": 1.1e+19, "distance_to_the_next_conduction_band_of_its_spin_eV": 0.69, "hole_mass_mₑ": 5.9, "hole_masses_by_direction_mₑ": {"in the ab plane": 4.8, "along c": 11}, "hole_density_of_states_mass_mₑ": 6.6, "effective_density_of_valence_states_at_300_K_per_cm3": 4.3e+20, "distance_to_the_next_valence_band_of_its_spin_eV": 0.19}, "structure": {"cell": {"a": 4.825, "c": 3.223}, "sites": [["V", "2a", 0, 0, 0], ["F", "4f", 0.3042, 0.3042, 0]], "relaxed_in": "r²SCAN+U (U = 1 eV on V)", "starting_structure": "a measured one from the Crystallography Open Database"}, "ground_state": {"method": "r²SCAN+U", "program": "dft", "energy_above_hull_meV_per_atom": 0, "magnetic_order": "antiferromagnetic"}, "notes_on_the_results": {"notes": ["The magnetic cell is twice as large as the crystal's primitive cell. That folds the bands, so the next band can be the same one, brought from another wavevector."], "on_the_method": {"known_error": "We have no test on magnets or on bands as narrow as its holes', whose masses depend strongly on the functional and the U, and whose real carriers often hop as small polarons."}}, "run_times": {"this_property": ["r²SCAN+U single point with band energies, 5 runs (12 atoms, 256 k-points, spin-polarised): from 20 s (bands at 301 k-points) to 44 s (bands at 136 k-points) on 16 vCPUs, summing to 2.2 min.", "BoltzTraP2, band interpolation and Boltzmann transport (12 atoms, 14 bands, 505 irreducible k-points): 12 s on 4 vCPUs (AMD EPYC).", "Together these used 37 vCPU-minutes."]}}